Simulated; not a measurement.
{"formula": "Rb2Li2SiO4", "space_group": "P-1", "property": "point defect", "of": {"defect": "N on O's site", "site": ["O", "2i", 0.1398, 0.3581, 0.6128]}, "method": {"name": "DD-RSH-CAM supercell at one k-point, with the atoms held where r²SCAN left them after a search in PBEsol, and corrected for its size", "program": "VASP 6.6.1, with our DFT code for the band gap and the permittivities, and pydefect 0.10.1 for the correction", "known_error": "Four deep acceptors' levels were 0.4 to 1.2 eV deeper than measured."}, "notes": ["VASP then ran DD-RSH-CAM on four of the defect's structures and on the perfect cell, with the atoms held. Those are the states that were stable in r²SCAN or might become so, and the hybrid hasn't tested any other charge. The valence-band top is the perfect cell's highest level, moved by r²SCAN's step from its k-point to the true top, and the gap of 8.2 eV is DD-RSH-CAM's by our DFT code. DD-RSH-CAM's share of exact exchange falls from 100% at short range to 38% at long range, which is the inverse of the crystal's electronic permittivity, and is half way between at 0.3 Å.", "Only the nearest neighbours are listed, so longer bonds may be left out.", "The remaining notes are on the crystal's structure and ground state.", "The gap in r²SCAN is typically 20 to 30% too narrow, by our tests."], "caution": "Some of these results are doubtful; see the notes after them.", "structure": {"cell": {"a": 5.458, "b": 5.634, "c": 8.672, "alpha": 83.65, "beta": 74.92, "gamma": 85.94}, "sites": [["Rb", "2i", 0.025, 0.1521, 0.2651], ["Rb", "2i", 0.2911, 0.7256, 0.0205], ["Li", "2i", 0.1971, 0.593, 0.4197], ["Li", "2i", 0.4287, 0.1857, 0.4387], ["Si", "2i", 0.3535, 0.3137, 0.72], ["O", "2i", 0.1398, 0.3581, 0.6128], ["O", "2i", 0.2298, 0.2057, 0.9023], ["O", "2i", 0.4196, 0.8663, 0.3807], ["O", "2i", 0.4994, 0.5598, 0.7191]], "relaxed_in": "r²SCAN", "starting_structure": "a calculated one from the Materials Project"}, "values": {"host_band_gap_eV": 8.23, "stable_charges": [2, 1, 0, -1], "transition_levels": [{"charges": "+2/+1", "above_valence_band_eV": 2.31, "below_conduction_band_eV": 5.93}, {"charges": "+1/0", "above_valence_band_eV": 2.64, "below_conduction_band_eV": 5.59}, {"charges": "0/-1", "above_valence_band_eV": 4.85, "below_conduction_band_eV": 3.38}]}, "ground_state": {"method": "r²SCAN", "program": "our DFT code", "energy_above_hull_meV_per_atom": 0, "magnetic_order": "none"}, "notes_on_the_results": {"notes": ["Charges from +3 to −1 were calculated, in a supercell of 72 atoms whose images lie 10.3 Å apart. There, at one mean-value k-point, away from Γ, VASP relaxed 16 defect structures with PBEsol, and then, with r²SCAN, the best at each charge that the defect held. A relaxation stops, often at its first step in the second functional, once it is predicted to gain under 4 meV more in the first or 8 meV in the second, and that gain is counted. One that runs out of steps may have up to 50 meV left. The size correction (after Kumagai and Oba) uses a static permittivity of 7.0 to 9.9 by axis. Of three sites it is on the one that is lowest at a charge of −1, by 0.11 and 0.47 eV in PBEsol. Its other charges were started only there, and on another site its levels may differ. Of the four sites that O has, only three were calculated.", "As the Fermi level rises through the gap, the defect's charge goes from +2 to +1, then 0, then −1. (+2/+1) lies 2.31 eV above the valence-band top and 5.93 eV below the conduction-band bottom. (+1/0) lies 2.64 eV above the valence-band top and 5.59 eV below the conduction-band bottom. (0/−1) lies 4.85 eV above the valence-band top and 3.38 eV below the conduction-band bottom.", "Counting from the valence-band top, the study from r²SCAN's energies, in HSE06's gap of 5.7 eV, has (+2/+1) at 0.37 eV; (+1/0) at 0.77 eV; (0/−1) at 2.91 eV. That puts (+2/+1) 5.36 eV, (+1/0) 4.96 eV and (0/−1) 2.82 eV below HSE06's conduction-band bottom.", "At a charge of −1, it has 1 Si at 1.68 Å and 3 Li at 1.90 to 2.07 Å, where O had 1 Si at 1.66 Å and 3 Li at 1.93 to 2.14 Å. At a charge of 0, with one unpaired electron and 80% of the atoms' spin on one N, it has 1 Si at 1.73 Å and 3 Li at 1.99 to 2.14 Å, where O had 1 Si at 1.66 Å and 3 Li at 1.93 to 2.14 Å. At a charge of +1, it has 1 O at 1.61 Å, 1 Si at 1.78 Å and 2 Li at 1.92 to 1.97 Å, where O had 1 Si at 1.66 Å and 3 Li at 1.93 to 2.14 Å (of which 1 Li is now 2.17 Å away), and lies 0.7 Å off the site, and 3 O atoms have moved 0.6 to 0.7 Å towards the defect's site. At a charge of +2, with one unpaired electron and 78% of the atoms' spin on one N, it has 1 O at 1.43 Å, 1 Si at 1.85 Å and 2 Li at 1.98 to 2.23 Å, where O had 1 Si at 1.66 Å and 3 Li at 1.93 to 2.14 Å (of which 1 Li is now 2.32 Å away), and lies 0.8 Å off the site, and 3 O atoms have moved 0.7 to 0.8 Å towards the defect's site.", "At a charge of 0, DD-RSH-CAM leaves a force of 1.2 eV/Å, net of any in the perfect cell, on an atom, so that state might gain up to some tenths of an eV by relaxing.", "In the study in r²SCAN, the last hole at a charge of +2 and +1 is bound hardly more deeply, if at all, than one that traps itself in the perfect crystal, which gains 0.89 eV with its self-interaction avoided. So it may belong or pass to the host, and those charges may not be stable. In our tests on nine oxides of Zn, Cd or main-group metals, DD-RSH-CAM's gap was always wider than the measured one, by 0.7 eV on average. So this gap may be too wide, and levels may lie nearer one edge or both than is given."]}, "run_times": {"this_property": ["Our DFT code, r²SCAN DFPT permittivity and Born charges with their ground state (18 atoms, 36 k-points, further k-points of its own for the field's response): 27 s on 16 vCPUs (Intel Xeon).", "Our DFT code, RPA@r²SCAN dielectric matrix at one q-point with its ground state (18 atoms, 2 k-points, 1,067 empty bands, 150 eV screening cutoff): 38 s on 16 vCPUs (Intel Xeon).", "Our DFT code, DD-RSH-CAM single point (18 atoms, 24 k-points): 96 s on 16 vCPUs (Intel Xeon).", "Our DFT code, DD-RSH-CAM's screened stand-in single point with band energies (18 atoms, 24 k-points, bands at 1 k-point): 78 s on 16 vCPUs (Intel Xeon).", "Our DFT code, r²SCAN single point (18 atoms, 36 k-points): 9 s on 4 vCPUs (Intel Xeon).", "Our DFT code, HSE06 single point with band energies (18 atoms, 24 k-points, bands at 1 k-point): 49 s on 16 vCPUs (AMD EPYC).", "Our DFT code, r²SCAN single point with band energies (18 atoms, 84 k-points, bands at 4 k-points): 8 s on 16 vCPUs (Intel Xeon).", "Our DFT code, r²SCAN DFPT Γ-point phonons, permittivity and Born charges with their ground state (18 atoms, 36 k-points, further k-points of its own for the field's response): 1.7 min on 4 vCPUs (Intel Xeon 6975P-C).", "pydefect, finite-size charge corrections, 20 runs: 2 to 3 s each on 4 vCPUs, summing to 51 s.", "Its runs, timed or not, include those on the perfect crystal, and the semilocal search for the defect's structures."]}}